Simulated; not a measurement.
{"formula": "Be2BrCl3", "space_group": "Cm", "property": "spin–orbit splittings at the band edges", "method": {"name": "r²SCAN with spin–orbit coupling", "program": "dft", "known_error": "In our tests on 11 semiconductors with no atom heavier than tellurium, r²SCAN's split-off energies were typically 5% under the measured ones (in Carrier and Wei, arXiv:cond-mat/0403409), while its gaps are usually too narrow, and its spin splittings have had only one test against measurement (Sakano et al., arXiv:1205.3005)."}, "notes": ["The bands, and so the gap, were made self-consistent with spin–orbit coupling, with no atom moved.", "Coordinates of k are in the reciprocal axes of the conventional cell.", "The remaining notes are on the crystal's structure and ground state.", "The gap of a halide in r²SCAN+rVV10 is typically 25 to 35% too narrow, by our tests."], "structure": {"cell": {"a": 11.196, "b": 5.278, "c": 5.258, "beta": 117.31}, "sites": [["Be", "4b", 0, 0.2463, 0], ["Br", "2a", 0.3759, 0, 0.6478], ["Cl", "2a", 0.1111, 0, 0.9007], ["Cl", "2a", 0.6098, 0, 0.3085], ["Cl", "2a", 0.8921, 0, 0.1089]], "relaxed_in": "r²SCAN+rVV10", "starting_structure": "a calculated one from the Open Quantum Materials Database"}, "values": {"r²SCAN_gap_without_the_coupling_eV": 6.62, "r²SCAN_gap_with_the_coupling_eV": 6.6, "valence_top_at": "near k = (0.33, 0, 0.42)", "conduction_bottom_at": "Γ", "valence_spin_splitting_meV": 3, "conduction_spin_splitting_meV": 0, "conduction_spin_splitting_coefficient_α_eV_Å": "under 0.05"}, "ground_state": {"method": "r²SCAN+rVV10", "program": "dft", "energy_above_hull_meV_per_atom": 14, "magnetic_order": "none"}, "notes_on_the_results": {"notes": ["Without the coupling, neither edge is a threefold level that lies clear of the other bands, so no split-off energy is given.", "Spins at the valence edge: the band's two branches lie 3.5 meV apart. The edge lies 0.188 Å⁻¹ from the zone-boundary point k = (0, 0, 0.5), where time reversal makes them meet, and 17 meV higher than the band there. That is more than the splitting, so the edge has been moved by something else, and no linear coefficient describes it.", "Spins at the conduction edge: the band's two branches lie within 1 meV of each other. Near Γ they have no splitting that is linear in k, or one with a coefficient under 0.05 eV Å. The fit gives about 0.014, which is too small to be resolved here."]}, "run_times": {"this_property": ["r²SCAN single point, 2 runs (6 atoms): 3 s (72 k-points) and 6 s (288 k-points) on 4 vCPUs (AMD EPYC).", "r²SCAN single point with band energies, 3 runs (6 atoms, 72 k-points): from 3 s (bands at 10 k-points) to 12 s (bands at 142 k-points) on 4 vCPUs (AMD EPYC), summing to 19 s.", "r²SCAN+SOC single point with band energies (6 atoms, 72 k-points, with a search for the band edges over many further k-points): 12 s on 16 vCPUs (AMD EPYC).", "Together these used 5.1 vCPU-minutes."]}}